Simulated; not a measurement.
{"material": "amorphous SiO₂/largely crystalline HfO₂ with an oxide layer of 75% Pr and 25% Gd", "family": "dipole layers between amorphous silica and largely crystalline hafnia", "design": {"dopant": "Pr", "codopant": "Gd", "share": 25}, "added_cations_1e14_per_cm2": {"Gd": 1.81, "Pr": 5.44}, "method": "Learned potentials made this structure. NEP89 quenched the two films, and PET-MAD relaxed them, and then, with every mass set to 25 u, melted the middle of the stack at 5000 K, held it at 3200 K for 4.5 ps, cooled it to 1400 K in 9 ps and then to 100 K, and relaxed it. r²SCAN in VASP at 420 eV (PAW, Γ point, dipole correction) then relaxed it for up to 12 steps, towards 0.12 eV/Å. Atoms tagged 0 stayed where the potentials put them, and those tagged 2 moved as one body. A threshold shift is the vacuum step of a blank, which is the same stack with a layer of HfO₂, less this stack's. The learned potential is poor for open 4f shells, so it melted Y in place of Gd, and only the DFT relaxation tells the two apart. There Gd is trivalent, with its 4f electrons held in the core, so their levels are left out of the gap. The learned potential is poor for open 4f shells, so it melted La in place of Pr, and only the DFT relaxation tells the two apart. There Pr is trivalent, with its 4f electrons held in the core, so their levels are left out of the gap. Our DFT code has no PAW file of Eu, Gd or Yb with 4f in the core, so VASP calculated these cells. The undoped ones are our DFT code's.", "check_against_measurements": "This method missed its check: for six elements, differences between mean shifts were 0.32 V off, where 0.25 was allowed and predicting no change gives 0.44. That supports a large change's direction, and not its size. The other quantities are unchecked. Measured with Gd alone, in other stacks: about −0.35 V from a cap of unknown dose, though +0.11 V without the gate's silicon overlayer (Caraveo-Frescas et al., Applied Physics Letters, 2012). No measured shift was compared for Pr.", "limits": "There is no silicon channel, gate metal or fixed charge, and the layer was put at the interface by hand. The potentials have no explicit long-range electrostatics. PET-MAD's energies favour large dipoles more than r²SCAN's do, so it probably exaggerates differences between layers. The slab's free faces can set its gap. The melt's height is fixed by an assumed volume for each oxide, which the added thickness mostly repeats.", "note": "This is one small glass. Its step scatters from glass to glass by 0.6 to 1.2 V, depending on the layer, so only the mean of many is a prediction. A state's shares are of its weight inside VASP's PAW spheres, and another division would give other shares.", "caution": "Some of these results are doubtful; see the notes after them.", "zero_of_the_shifts": "The blank only adds HfO₂ to HfO₂, which should shift nothing, yet its vacuum step lies 0.26 ± 0.05 V from that of the stack with no layer, for an unknown cause. So the zero of these shifts is unsure by about that much, and those from the blank were mostly more negative than the measured ones.", "threshold_shift_of_all_cells_V": {"mean": -0.551, "standard_error": 0.065, "cells": 128, "mean_from_the_stack_with_no_layer": -0.287}, "r2SCAN": {"vacuum_step_hafnia_less_silica_eV": -0.954, "slab_gap_eV": 4.371, "highest_filled_state_shares": {"O": 0.93, "Si": 0.0, "Hf": 0.06, "Pr": 0.0, "Gd": 0.0}, "lowest_empty_state_shares": {"O": 0.14, "Si": 0.0, "Hf": 0.86, "Pr": 0.0, "Gd": 0.0}, "threshold_shift_V": -0.665, "largest_force_left_eV_per_angstrom": 0.198, "dopants": {"Gd": {"effective_coordination_number": 5.88, "oxygen_bond_angstrom": 2.334, "share_of_its_oxygens_on_Si": 0.31, "share_of_its_oxygens_on_Hf": 0.69}, "Pr": {"effective_coordination_number": 5.31, "oxygen_bond_angstrom": 2.389, "share_of_its_oxygens_on_Si": 0.5, "share_of_its_oxygens_on_Hf": 0.5}}, "Si_O_Si_bridges": 42, "oxygens_on_one_Si": 12, "O_O_bonds": 0}, "structure_from_the_learned_potentials": {"cell_angstrom": [10.5, 10.5, 30.0], "elements": "O O O O O O Si Si O Si Si O Si Si O O O Si O O O O O Si O Si O O O O O O Si O O Si Si Si O Si O O O O Si O O O Si O O Si Si Si O Si O O O Si O Si O O O Si O O O Si O O O Hf O Hf O O Hf O O O O O Hf Hf O O O O O O Hf O Hf O O O O Hf O O O O O O Hf Hf Hf Hf O O Hf O O O Hf Hf O O O Hf O O O Hf Hf Hf O Hf O O O Hf Hf O O Hf O O O O O Hf Pr O O O O Gd O O Pr O Pr Pr O O Pr Gd O O O Pr", "tags": "01001011010111000000111110000110010111011001010100001110001000111111111121122112221212221211211211112221111212112222212221212222212112111211211111111111111111111111", "positions_angstrom": [[6.141, 8.973, 7.771], [1.539, 3.76, 13.154], [9.391, 1.949, 9.53], [10.166, 5.298, 6.724], [1.049, 7.646, 10.24], [6.963, 2.756, 8.883], [8.352, 3.207, 9.642], [1.201, 10.463, 14.136], [1.742, 6.793, 5.952], [4.677, 8.886, 10.926], [8.683, 5.002, 7.331], [10.117, 2.136, 12.659], [4.621, 3.391, 15.598], [2.652, 7.979, 12.991], [5.403, 3.307, 6.925], [3.148, 7.397, 8.129], [1.824, 9.548, 8.454], [3.17, 6.574, 6.725], [3.683, 3.306, 8.903], [4.172, 9.455, 9.52], [5.615, 9.819, 11.804], [8.103, 0.863, 14.012], [10.141, 5.671, 11.115], [2.856, 3.559, 10.361], [5.244, 7.417, 10.543], [0.199, 6.823, 6.475], [8.494, 9.266, 7.047], [4.538, 7.1, 5.996], [6.724, 8.22, 5.475], [6.189, 2.834, 12.963], [4.394, 4.201, 14.102], [7.877, 6.436, 7.109], [0.592, 8.653, 9.041], [3.893, 3.223, 11.586], [10.077, 9.801, 9.524], [9.02, 0.409, 9.961], [1.153, 6.226, 11.028], [4.768, 7.959, 15.082], [7.638, 0.006, 9.285], [8.555, 5.38, 11.4], [4.882, 6.709, 16.119], [3.407, 5.007, 6.976], [8.854, 4.558, 8.904], [2.202, 5.101, 10.427], [5.357, 8.448, 6.414], [8.316, 5.802, 12.94], [4.016, 9.436, 6.756], [1.94, 9.038, 13.959], [8.147, 7.855, 6.265], [7.968, 3.675, 6.645], [6.979, 1.038, 6.938], [7.304, 10.127, 7.758], [1.238, 2.401, 12.417], [5.862, 5.972, 10.294], [8.667, 0.27, 11.522], [4.506, 4.257, 7.892], [0.11, 7.644, 7.877], [5.345, 5.358, 8.805], [3.983, 9.058, 16.012], [3.329, 9.028, 8.204], [9.567, 7.525, 5.497], [6.842, 2.643, 7.273], [8.256, 3.768, 11.162], [1.054, 0.463, 15.665], [3.257, 8.689, 11.72], [9.255, 0.792, 12.924], [5.477, 5.124, 11.646], [1.68, 6.714, 12.547], [7.487, 6.165, 10.428], [5.032, 3.853, 12.564], [10.248, 10.102, 13.443], [1.643, 2.526, 10.805], [10.414, 3.481, 24.523], [1.746, 9.336, 20.097], [6.794, 7.484, 20.674], [10.412, 10.172, 22.997], [5.163, 9.053, 22.71], [10.386, 5.815, 18.738], [4.83, 6.636, 20.362], [5.162, 6.331, 22.511], [5.163, 3.802, 22.701], [6.91, 3.482, 24.52], [9.12, 2.056, 18.456], [8.662, 9.057, 22.705], [5.116, 1.162, 20.253], [6.912, 4.92, 22.991], [10.415, 6.288, 24.463], [10.41, 1.038, 24.474], [10.087, 2.525, 20.703], [1.661, 9.052, 22.706], [5.227, 7.639, 18.576], [2.812, 5.893, 18.524], [1.662, 7.579, 24.094], [3.053, 7.684, 20.447], [3.617, 3.948, 18.925], [8.663, 3.807, 22.708], [6.909, 10.278, 20.878], [3.332, 10.394, 20.909], [2.205, 8.982, 18.169], [3.296, 7.504, 17.426], [5.17, 1.081, 22.513], [8.662, 6.334, 22.508], [3.409, 8.728, 24.525], [5.344, 5.032, 19.134], [3.402, 5.126, 20.873], [8.476, 10.045, 18.781], [6.972, 2.643, 17.863], [1.662, 2.333, 24.099], [8.856, 6.69, 20.325], [5.162, 7.581, 24.097], [10.406, 5.17, 20.993], [9.165, 8.922, 15.857], [10.414, 4.918, 22.991], [3.413, 6.285, 24.466], [1.667, 6.329, 22.508], [10.411, 8.729, 24.522], [3.412, 10.166, 22.996], [6.774, 8.976, 19.243], [6.912, 6.288, 24.466], [6.913, 8.73, 24.523], [8.663, 1.086, 22.514], [1.553, 1.958, 20.551], [1.664, 3.8, 22.704], [8.081, 7.392, 18.482], [3.414, 3.479, 24.522], [3.413, 4.918, 22.992], [8.662, 7.584, 24.093], [5.164, 2.334, 24.096], [3.415, 1.037, 24.466], [8.726, 0.976, 20.268], [1.658, 1.079, 22.516], [6.952, 2.106, 19.903], [5.245, 10.292, 18.798], [6.913, 10.172, 22.998], [9.677, 3.958, 19.254], [0.064, 10.436, 20.86], [1.505, 3.708, 19.352], [8.663, 2.334, 24.1], [4.849, 2.34, 18.34], [1.7, 0.801, 18.982], [6.917, 1.039, 24.474], [3.554, 2.526, 20.476], [3.41, 3.879, 16.604], [1.57, 6.085, 20.229], [5.807, 0.657, 13.662], [8.088, 4.925, 20.084], [7.368, 1.305, 16.554], [6.059, 3.863, 16.222], [1.915, 1.073, 13.144], [9.27, 0.355, 16.811], [0.343, 7.768, 20.3], [8.206, 4.253, 17.554], [2.069, 5.145, 14.82], [6.068, 8.666, 14.47], [8.221, 8.057, 14.03], [10.051, 6.966, 16.818], [4.469, 1.794, 15.352], [10.344, 5.058, 15.415], [3.254, 0.547, 17.151], [6.612, 5.979, 17.442], [7.878, 6.378, 15.604], [1.856, 7.008, 16.175], [3.813, 7.3, 13.901], [8.365, 4.274, 14.798]]}, "structure_after_r2SCAN": {"cell_angstrom": [10.5, 10.5, 30.0], "elements": "O O O O O O Si Si O Si Si O Si Si O O O Si O O O O O Si O Si O O O O O O Si O O Si Si Si O Si O O O O Si O O O Si O O Si Si Si O Si O O O Si O Si O O O Si O O O Si O O O Hf O Hf O O Hf O O O O O Hf Hf O O O O O O Hf O Hf O O O O Hf O O O O O O Hf Hf Hf Hf O O Hf O O O Hf Hf O O O Hf O O O Hf Hf Hf O Hf O O O Hf Hf O O Hf O O O O O Hf Pr O O O O Gd O O Pr O Pr Pr O O Pr Gd O O O Pr", "tags": "01001011010111000000111110000110010111011001010100001110001000111111111121122112221212221211211211112221111212112222212221212222212112111211211111111111111111111111", "positions_angstrom": [[6.141, 8.973, 7.771], [1.582, 3.782, 12.84], [9.391, 1.949, 9.53], [10.166, 5.298, 6.724], [1.007, 7.609, 10.216], [6.963, 2.756, 8.883], [8.352, 3.188, 9.621], [1.189, 10.432, 13.954], [1.742, 6.793, 5.952], [4.654, 8.888, 10.946], [8.683, 5.002, 7.331], [10.162, 2.16, 12.397], [4.398, 3.181, 15.38], [2.6, 7.9, 12.885], [5.403, 3.307, 6.925], [3.148, 7.397, 8.129], [1.824, 9.548, 8.454], [3.17, 6.574, 6.725], [3.683, 3.306, 8.903], [4.172, 9.455, 9.52], [5.525, 9.802, 11.919], [8.349, 1.229, 14.09], [10.141, 5.583, 11.008], [2.866, 3.536, 10.314], [5.325, 7.45, 10.564], [0.199, 6.823, 6.475], [8.494, 9.266, 7.047], [4.538, 7.1, 5.996], [6.724, 8.22, 5.475], [6.195, 2.847, 13.015], [4.225, 4.098, 13.975], [7.877, 6.436, 7.109], [0.592, 8.653, 9.041], [3.939, 3.153, 11.485], [10.077, 9.801, 9.524], [9.01, 0.411, 9.975], [1.141, 6.166, 10.971], [4.656, 7.832, 14.983], [7.638, 0.006, 9.285], [8.573, 5.303, 11.322], [4.711, 6.518, 15.943], [3.407, 5.007, 6.976], [8.854, 4.558, 8.904], [2.224, 5.084, 10.366], [5.357, 8.448, 6.414], [8.343, 5.654, 12.867], [4.016, 9.436, 6.756], [1.923, 9.011, 13.812], [8.147, 7.855, 6.265], [7.968, 3.675, 6.645], [6.979, 1.038, 6.938], [7.304, 10.127, 7.758], [1.279, 2.373, 12.219], [5.861, 5.973, 10.297], [8.536, 0.338, 11.529], [4.506, 4.257, 7.892], [0.11, 7.644, 7.877], [5.345, 5.358, 8.805], [3.806, 8.876, 15.899], [3.329, 9.028, 8.204], [9.567, 7.525, 5.497], [6.842, 2.643, 7.273], [8.206, 3.711, 11.136], [0.996, 0.396, 15.486], [3.186, 8.564, 11.58], [9.3, 0.886, 12.841], [5.468, 5.112, 11.643], [1.604, 6.643, 12.502], [7.494, 6.139, 10.408], [5.004, 3.8, 12.51], [10.231, 10.127, 13.258], [1.69, 2.442, 10.62], [10.137, 3.191, 24.163], [1.459, 9.076, 19.806], [6.558, 7.194, 20.345], [10.136, 9.882, 22.638], [4.886, 8.764, 22.35], [10.167, 5.561, 18.4], [4.552, 6.377, 20.06], [4.885, 6.042, 22.151], [4.886, 3.512, 22.341], [6.634, 3.192, 24.16], [8.795, 1.787, 18.106], [8.386, 8.767, 22.345], [4.844, 0.894, 19.941], [6.636, 4.63, 22.631], [10.138, 5.998, 24.103], [10.134, 0.748, 24.114], [9.808, 2.257, 20.307], [1.385, 8.762, 22.346], [4.966, 7.404, 18.342], [2.579, 5.637, 18.209], [1.385, 7.29, 23.734], [2.761, 7.411, 20.107], [3.357, 3.695, 18.644], [8.387, 3.517, 22.349], [6.653, 9.995, 20.547], [3.071, 10.104, 20.573], [1.933, 8.762, 17.902], [3.057, 7.309, 17.211], [4.893, 0.791, 22.154], [8.386, 6.044, 22.148], [3.133, 8.438, 24.165], [5.066, 4.762, 18.899], [3.108, 4.861, 20.548], [8.178, 9.826, 18.423], [6.711, 2.319, 17.56], [1.386, 2.043, 23.739], [8.614, 6.428, 19.992], [4.885, 7.291, 23.737], [10.126, 4.884, 20.638], [9.033, 8.716, 15.49], [10.138, 4.628, 22.631], [3.136, 5.995, 24.107], [1.39, 6.039, 22.149], [10.134, 8.439, 24.162], [3.136, 9.876, 22.636], [6.526, 8.721, 18.94], [6.635, 5.998, 24.106], [6.636, 8.44, 24.163], [8.387, 0.796, 22.154], [1.281, 1.73, 20.231], [1.388, 3.51, 22.345], [7.901, 7.197, 18.184], [3.137, 3.189, 24.162], [3.137, 4.628, 22.632], [8.385, 7.294, 23.733], [4.887, 2.044, 23.736], [3.138, 0.747, 24.106], [8.46, 0.703, 19.919], [1.382, 0.79, 22.156], [6.674, 1.823, 19.59], [4.995, 10.039, 18.5], [6.636, 9.882, 22.638], [9.451, 3.702, 18.863], [-0.243, 10.149, 20.527], [1.25, 3.455, 19.02], [8.386, 2.044, 23.74], [4.586, 2.07, 18.049], [1.415, 0.563, 18.696], [6.64, 0.749, 24.114], [3.283, 2.253, 20.165], [3.171, 3.625, 16.377], [1.292, 5.82, 19.891], [5.982, 0.625, 13.824], [7.841, 4.685, 19.617], [6.939, 0.924, 16.242], [5.837, 3.593, 16.032], [1.907, 1.059, 12.996], [9.052, 0.164, 16.413], [0.068, 7.492, 19.984], [8.016, 3.913, 17.155], [1.907, 4.944, 14.718], [5.972, 8.61, 14.489], [7.942, 7.76, 13.801], [9.847, 6.742, 16.498], [4.26, 1.592, 15.066], [10.204, 4.778, 15.233], [3.029, 0.332, 16.934], [6.435, 5.707, 17.269], [7.668, 6.166, 15.397], [1.648, 6.887, 15.898], [3.794, 7.221, 13.729], [8.174, 4.005, 14.618]]}, "notes_on_the_results": {"known_limit": "Where our DFT code holds a lanthanide's 4f shell in the core, it uses pslibrary's PAW files with an added f projector. That projector was set by agreement with VASP, so a repeat in VASP isn't wholly independent. "}, "run_times": ["melt and quench of 2 cells with the learned potential PET-MAD, 64 runs (164 atoms): 1,934 to 5,823 s each on 4 vCPUs (AMD EPYC, Intel Xeon).", "r²SCAN relaxation in VASP, 128 runs (164 atoms): 898 to 4,539 s each on 16 vCPUs (AMD EPYC, Intel Xeon).", "HSE06 single point in VASP, 4 runs (164 atoms): 1,324 to 2,390 s each on 16 vCPUs (AMD EPYC, Intel Xeon)."]}